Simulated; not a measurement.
{"formula": "V2Ru3Ir", "space_group": "P2/m", "property": "Mössbauer parameters", "of": {"nucleus": "99Ru"}, "method": {"name": "r²SCAN", "program": "dft", "known_error": "In our tests its isomer shifts missed 11 measured ones by 0.06 mm/s on average, of a range of 1.9."}, "notes": ["The parameters are for atoms at rest. Velocities are for the γ ray of 89.4 keV. The coupling is eQVzz, for the excited level's tabulated quadrupole moment Q of +231 mb (Stone, IAEA, INDC(NDS)-0833, 2021). A site's number counts its element's sites in the structure's order.", "The isomer shift is against Ru metal, from the density at the nucleus by a straight line that is fitted to the measured shifts of 11 sites. Four of those are complex ions, which we calculated in salts of our own choice. We haven't compared this nucleus's calculated couplings with measured ones.", "Spin–orbit coupling is left out, which can move the gradients at and beside Ir. In our tests it moved some heavy elements' by next to nothing, and Bi's in Bi₂Se₃ by over half."], "values": {"sites": {"Ru1": {"isomer_shift_mm_per_s": 0.03, "quadrupole_coupling_mm_per_s": -0.29, "Vzz_1e21_V_per_m2": -3.79, "asymmetry": 0.58, "Vzz_axis": "at 78° to its shortest bond (to V)"}, "Ru2": {"isomer_shift_mm_per_s": 0.0, "quadrupole_coupling_mm_per_s": -0.1, "Vzz_1e21_V_per_m2": -1.35, "asymmetry": 0.32, "Vzz_axis": "along b (towards a neighbouring Ru)"}}, "mean_isomer_shift_mm_per_s": 0.01}, "structure": {"cell": {"a": 4.524, "b": 2.807, "c": 6.47, "beta": 99.1}, "sites": [["V", "2m", 0.2257, 0, 0.321], ["Ru", "1b", 0, 0.5, 0], ["Ru", "2n", 0.2665, 0.5, 0.6476], ["Ir", "1d", 0.5, 0, 0]], "relaxed_in": "r²SCAN", "starting_structure": "a calculated one from the Alexandria database"}, "ground_state": {"method": "r²SCAN", "program": "dft", "energy_above_hull_meV_per_atom": 85, "magnetic_order": "none"}, "notes_on_the_results": {"notes": ["At Ru2, a coarser mesh of k-points changes the quadrupole coupling by 0.01 mm/s.", "By Löwdin's projections, Ru1's d orbitals hold 7.32 electrons, and dxy + dx²−y² − (dxz + dyz)/2 − dz² is +0.03, with z along the axis of Vzz; Ru2's d orbitals hold 7.32 electrons, and dxy + dx²−y² − (dxz + dyz)/2 − dz² is −0.02, with z along the axis of Vzz. These counts move charge from anions to cations, so they compare only between sites with like neighbours, and to about 0.03 electron. A positive imbalance makes Vzz more positive, but uneven p orbitals, which aren't counted, often outweigh it."]}, "run_times": {"this_property": ["r²SCAN single point with electric field gradients, 2 runs (6 atoms): 32 s (2,288 k-points) and 67 s (4,896 k-points) on 16 vCPUs (Intel Xeon).", "r²SCAN single point (6 atoms, 1,092 k-points): 66 s on 4 vCPUs (Intel Xeon).", "Together these used 31 vCPU-minutes."]}}